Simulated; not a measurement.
{"formula": "Ti6GaSn", "space_group": "Pm-3", "property": "plasma frequency and Fermi velocity", "method": {"name": "r²SCAN", "program": "The DFT code and BoltzTraP2 26.3.1", "known_error": "In our tests on 28 metals, its plasma frequencies missed the measured ones by 13% in the median and were mostly too high, most of all in the magnets Fe and FeSn, at 1.7 and 2.6 times the measured."}, "notes": ["BoltzTraP2 interpolated the bands from 90 irreducible k-points. The sums over the Fermi surface are at 300 K, without spin–orbit coupling. The plasma frequency is Drude's, unscreened. All electrons are taken to have one mean free path λ, which isn't calculated. Correlations that make electrons heavier are left out.", "These are the figures of the magnetic order that is given, and can change much with that order.", "The remaining notes are on the crystal's structure and ground state.", "r²SCAN can give a metal moments that are too large, or that the real one lacks, and can choose the wrong order."], "caution": "The crystal's structure or ground state is in some doubt; see the notes after the results.", "structure": {"cell": {"a": 5.19}, "sites": [["Ti", "6f", 0.2439, 0, 0.5], ["Ga", "1a", 0, 0, 0], ["Sn", "1b", 0.5, 0.5, 0.5]], "relaxed_in": "r²SCAN", "starting_structure": "a calculated one from the Open Quantum Materials Database"}, "values": {"plasma_frequency_eV": 2.79, "rms_fermi_velocity_1e5_m_per_s": 2.45, "resistivity_times_mean_free_path_1e-16_ohm_m2": 16.9, "spin_polarisation_of_current_percent": 22}, "ground_state": {"method": "r²SCAN", "program": "dft", "energy_above_hull_meV_per_atom": 26, "magnetic_order": "ferromagnetic", "kind_of_order_is_decided_in_this_method": false}, "notes_on_the_results": {"notes": ["The mean plasma frequency is 2.18 eV for the majority spin and 1.75 eV for the minority spin, which add in squares. In these sums the two spins have 0.55 and 0.32 states per eV and atom, with root-mean-square velocities of 2.40 and 2.53 × 10⁵ m/s. With one relaxation time, the current's spin polarisation is 22%, in favour of the majority spin.", "The remaining notes are on the crystal's structure and ground state.", "The magnetic order is undecided, since the lowest states are too close to rank with confidence."]}, "run_times": {"this_property": ["r²SCAN single point with band energies, 5 runs (8 atoms, 864 k-points, spin-polarised): from 12 s (bands at 45 k-points) to 26 s (bands at 320 k-points) on 16 vCPUs (Intel Xeon), summing to 88 s.", "BoltzTraP2, band interpolation and Boltzmann transport, 2 runs (8 atoms): 4 s (13 bands, 45 irreducible k-points) and 5 s (15 bands, 90 irreducible k-points) on 4 vCPUs (AMD EPYC).", "Together these used 24 vCPU-minutes."]}}